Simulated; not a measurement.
{"formula": "LaPdAl2", "space_group": "Cmcm", "property": "electric field gradients and quadrupole couplings", "method": {"name": "r²SCAN", "program": "our DFT code", "known_error": "In our tests on 74 crystals, 83 quadrupole couplings of various elements lay typically 10% from the measured ones, and within 25% four times in five, though small ones can be far off."}, "notes": ["The gradients are for atoms at rest. Vzz is the tensor's principal value of largest size. A coupling is the size of eQVzz/h, for the isotope's tabulated quadrupole moment Q (Stone, IAEA, INDC(NDS)-0833, 2021). A site's number counts its element's sites in the structure's order.", "The gradient at Pd is what is left of large parts that cancel. In our repeats of gradients over 0.3 × 10²¹ V/m² that passed our other checks, our DFT code's and VASP's sizes differed by over a quarter at 3 of 36 sites of Pd and 12 of 55 of Pt."], "caution": "Some of these results are doubtful; see the notes after them.", "values": {"sites": {"La": {"Vzz_1e21_V_per_m2": 4.9, "asymmetry": 0.17, "isotope": "139La", "quadrupole_coupling_size_MHz": 24.4, "highest_NQR_line_MHz": 5.22}, "Pd": {"Vzz_1e21_V_per_m2": 1.92, "asymmetry": 0.19, "isotope": "105Pd", "quadrupole_coupling_size_MHz": 30.6, "highest_NQR_line_MHz": 9.13}, "Al1": {"Vzz_1e21_V_per_m2": 1.34, "asymmetry": 0.44, "Vzz_axis": "along a", "isotope": "27Al", "quadrupole_coupling_size_MHz": 4.73, "highest_NQR_line_MHz": 1.37}, "Al2": {"Vzz_1e21_V_per_m2": 0.24, "asymmetry": 0.18, "Vzz_axis": "along c", "isotope": "27Al", "quadrupole_coupling_size_MHz": 0.842, "highest_NQR_line_MHz": 0.251}}}, "structure": {"cell": {"a": 4.421, "b": 18.089, "c": 4.387}, "sites": [["La", "4c", 0, 0.1076, 0.25], ["Pd", "4c", 0, 0.3221, 0.25], ["Al", "4c", 0, 0.4607, 0.25], ["Al", "4c", 0, 0.7505, 0.25]], "relaxed_in": "r²SCAN", "starting_structure": "a calculated one from the Alexandria database"}, "ground_state": {"method": "r²SCAN", "program": "our DFT code", "energy_above_hull_meV_per_atom": 24, "magnetic_order": "none"}, "notes_on_the_results": {"notes": ["By Löwdin's projections, Al1's p orbital along the axis of Vzz holds 0.79 electrons, and the two across it 0.78 each on average; Al2's p orbital along the axis of Vzz holds 0.72 electrons, and the two across it 0.75 each on average. These counts move charge from anions to cations, so they compare only between sites with like neighbours, and to about 0.03 electron. In our tests an imbalance of under 0.2 electron followed the gradient poorly.", "At La and Pd, a coarser mesh of k-points may change the gradient by up to a quarter, or by 0.04 × 10²¹ V/m² where it is small.", "The remaining notes are on the crystal's structure and ground state.", "Another structure of this formula, one built by analogy with a form of LaPdIn₂, in space group Cmcm too but with its atoms arranged differently, lies 18 meV per atom below the crystal."]}, "run_times": {"this_property": ["Our DFT code, r²SCAN single point with electric field gradients, 2 runs (8 atoms): 13 s (1,188 k-points) and 14 s (2,560 k-points) on 16 vCPUs.", "Our DFT code, r²SCAN single point (8 atoms, 512 k-points): 24 s on 4 vCPUs (AMD EPYC).", "Together these used 8.8 vCPU-minutes."]}}